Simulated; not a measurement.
{"formula": "Zn3V2O8", "space_group": "Cmce", "property": "effective masses", "method": {"name": "r²SCAN without spin–orbit coupling or phonons, as the bare bands' conductivity masses, averaged over each edge's carriers at 300 K", "program": "The DFT code and BoltzTraP2 26.3.1", "known_error": "We have no test on bands as narrow as its electrons', whose masses depend strongly on the functional, and whose real carriers often hop as small polarons, while in our tests the holes' masses of nine semiconductors were 13% off HSE06's."}, "notes": ["A carrier's mass is the harmonic mean over directions.", "The distance to the next band is the least at one k-point, among the states within 0.1 eV of the edge.", "Values are capped at 50 mₑ. A heavier mass is only rough, and the interpolation's noise can make it far too light.", "Coordinates of k are in the reciprocal axes of the conventional cell.", "The remaining notes are on the crystal's structure and ground state.", "In our tests on thirteen oxides of pentavalent V, the gap in r²SCAN was from 13% narrower than the measured one to 30% wider, and more often wider."], "values": {"electron_mass_mₑ": 4.0, "electron_masses_by_direction_mₑ": {"along c": 2.6, "along a": 2.8, "along b": "over 50"}, "electron_density_of_states_mass_mₑ": 10, "effective_density_of_conduction_states_at_300_K_per_cm3": 8.1e+20, "conduction_bottom_at": "near k = (0.25, 0.47, 0)", "distance_to_the_next_conduction_band_eV": 0.01, "hole_mass_mₑ": 1.9, "hole_masses_by_direction_mₑ": {"along a": 1.3, "along c": 1.7, "along b": 5.3}, "hole_density_of_states_mass_mₑ": 2.0, "effective_density_of_valence_states_at_300_K_per_cm3": 7e+19, "valence_top_at": "zone-boundary point k = (0, 1, 0)", "distance_to_the_next_valence_band_eV": 0.07}, "structure": {"cell": {"a": 6.052, "b": 11.54, "c": 8.243}, "sites": [["Zn", "4a", 0, 0, 0], ["Zn", "8e", 0.25, 0.1361, 0.25], ["V", "8f", 0, 0.1223, 0.6202], ["O", "8f", 0, 0.0005, 0.7547], ["O", "8f", 0, 0.2501, 0.2277], ["O", "16g", 0.2284, 0.1183, 0.5011]], "relaxed_in": "r²SCAN", "starting_structure": "a calculated one from the Materials Project"}, "ground_state": {"method": "r²SCAN", "program": "dft", "energy_above_hull_meV_per_atom": 0, "magnetic_order": "none"}, "notes_on_the_results": {"notes": ["Electrons, whose edge lies at a point near k = (0.25, 0.47, 0): 2.63 mₑ along c, 2.77 along a and 58 along b, with a harmonic mean of 3.96. Their density-of-states mass, with all bands and valleys, is 10.1 mₑ. At the edge's own wavevector, the next band lies 0.19 eV higher. Among the states within 0.1 eV of the edge, that vertical distance falls to about 0.01 eV."]}, "run_times": {"this_property": ["r²SCAN single point with band energies, 6 runs (26 atoms, 45 k-points): from 7 s (bands at 45 k-points) to 27 s (bands at 320 k-points) on 16 vCPUs, summing to 2.0 min.", "r²SCAN single point with band energies (26 atoms, 45 k-points, bands at 1 k-point): 12 s on 4 vCPUs (AMD EPYC).", "BoltzTraP2, band interpolation and Boltzmann transport (26 atoms, 12 bands, 551 irreducible k-points): 20 s on 4 vCPUs (AMD EPYC).", "Together these used 34 vCPU-minutes."]}}